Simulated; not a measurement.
{"formula": "Sr2IrP", "space_group": "Amm2", "property": "band gap", "method": {"name": "HSE06, without phonons or spin–orbit coupling, but for the values that name the coupling", "program": "dft", "known_error": "In our tests HSE06 closed several narrow gaps, of up to 0.3 eV, and an optical one of 0.75 eV. A zero can also be false where the real crystal has a lower symmetry."}, "structure": {"cell": {"a": 4.4, "b": 4.693, "c": 9.983}, "sites": [["Sr", "2a", 0, 0, 0], ["Sr", "2b", 0.5, 0, 0.2981], ["Ir", "2a", 0, 0, 0.6879], ["P", "2b", 0.5, 0, 0.6125]], "relaxed_in": "r²SCAN+rVV10", "starting_structure": "a calculated one from the Alexandria database"}, "values": {"band_gap_eV": 0.0, "band_gap_with_spin_orbit_eV": 0.0}, "ground_state": {"method": "r²SCAN+rVV10", "program": "dft", "energy_above_hull_meV_per_atom": 111, "band_gap_eV": 0.0, "band_gap_with_spin_orbit_eV": 0.0, "magnetic_order": "none"}, "notes_on_the_results": {"notes": ["The valence and conduction bands overlap, by at least 0.51 eV.", "When HSE06 is made self-consistent with spin–orbit coupling, any gap is still under 0.05 eV."]}, "run_times": {"this_property": ["HSE06 single point with band energies (4 atoms, 162 k-points, bands at 11 k-points): 11 s on 16 vCPUs (Intel Xeon).", "HSE06+SOC single point with band energies (4 atoms, 162 k-points, bands at 3 k-points): 1.8 min on 16 vCPUs (Intel Xeon).", "Together these used 32 vCPU-minutes."]}}